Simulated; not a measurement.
{"series": "Crystals in P2_13 with 4 Sb, 4 Se and 4 X in the primitive cell: Hall coefficients", "what_changes": "the element X, and at times its site or the structure's type", "about": "These values are gathered from the members' own records, and the series may have further members that aren't given here. A pair of members is compared in the methods that have both. The methods disagree on it if two put it in opposite orders, each by more than any stated margin, and it's otherwise too close to tell if one is within that margin. Signs are counted likewise. A percentage is null where the mean size is within the margin. Agreement between methods doesn't show that they're right.", "quantities": [{"quantity": "the mean weak-field Hall coefficient at 295 K, for equal mean free paths, in 1e-10 m³/C", "methods_and_checks": ["Plane-wave PAW DFT, on perfect crystals at zero pressure, some of which may really be disordered, or stable only at another pressure or temperature. The main method is r²SCAN. Every method takes the main one's 0 K lattice. The transport is semiclassical, and the scattering isn't calculated: all states are assumed to have equal paths. The mean is a third of the Hall tensor's trace, and is negative for electrons. Our Hall coefficients missed their lab check, which was fixed beforehand for equal paths. In 15 nonmagnetic compounds at room temperature, two of them silicides and none an aluminide, the main method's differed from the measured ones by a median 59%, with one sign wrong, and 5 of 14 elements' signs were wrong too. For equal times the compounds' differed by 57%, with no sign wrong. With the phonons' own scattering they differed by 39%, with no sign wrong, in the 14 that gave a value. Most of the measurements are of films or were read off figures, and three doubtful ones were left out. Other studies of three of our worst misses, which we looked for only afterwards, differ from those used by up to tenfold and lie nearer to ours, so these figures may overstate our errors up to twofold."], "members": [{"member": "NiSbSe (P2_13)", "note": "In HSE06 the program warned of a possible lower state, with a gap or unpaired spins, though true metals can get that warning too. None was searched for. The mean Hall coefficient's sign depends on the scattering: r²SCAN's for equal paths is the opposite of that for equal times, and so may be wrong. In r²SCAN its bands' parts of the mean Hall coefficient for equal paths nearly cancel, so unequal scattering could change even its sign.", "r²SCAN": 3.33, "PBEsol": 3.15, "LAK": 3.61, "HSE06": 4.55, "r²SCAN with spin–orbit coupling": 3.17}, {"member": "PdSbSe (P2_13)", "note": "In HSE06 the program warned of a possible lower state, with a gap or unpaired spins, though true metals can get that warning too. None was searched for. The mean Hall coefficient's sign depends on the scattering: r²SCAN's for equal paths is the opposite of that for equal times, and so may be wrong.", "r²SCAN": 4.97, "PBEsol": 4.45, "LAK": 5.82, "HSE06": 6.3, "r²SCAN with spin–orbit coupling": 4.74}, {"member": "PtSbSe (P2_13)", "note": "In HSE06 the program warned of a possible lower state, with a gap or unpaired spins, though true metals can get that warning too. None was searched for. The mean Hall coefficient's sign depends on the scattering: r²SCAN's for equal paths is the opposite of that for equal times, and so may be wrong. In r²SCAN its bands' parts of the mean Hall coefficient for equal paths nearly cancel, so unequal scattering could change even its sign.", "r²SCAN": 1.85, "PBEsol": 1.69, "LAK": 2.19, "HSE06": 2.64, "r²SCAN with spin–orbit coupling": 1.6}], "agreement": {"margin": 0.05, "all methods": {"on_each_member's_sign": {"agree": 3, "disagree": 0}, "on_each_pair's_order": {"agree": 3, "disagree": 0}}, "PBEsol against r²SCAN": {"on_each_member's_sign": {"agree": 3, "disagree": 0}, "on_each_pair's_order": {"agree": 3, "disagree": 0}, "mean_difference": -0.287, "mean_absolute_difference_as_percent_of_the_mean_size": 8.5, "mean_absolute_difference_in_changes_between_members_as_percent_of_their_mean_size": 11.5}, "LAK against r²SCAN": {"on_each_member's_sign": {"agree": 3, "disagree": 0}, "on_each_pair's_order": {"agree": 3, "disagree": 0}, "mean_difference": 0.49, "mean_absolute_difference_as_percent_of_the_mean_size": 14.5, "mean_absolute_difference_in_changes_between_members_as_percent_of_their_mean_size": 18.3}, "HSE06 against r²SCAN": {"on_each_member's_sign": {"agree": 3, "disagree": 0}, "on_each_pair's_order": {"agree": 3, "disagree": 0}, "mean_difference": 1.11, "mean_absolute_difference_as_percent_of_the_mean_size": 32.9, "mean_absolute_difference_in_changes_between_members_as_percent_of_their_mean_size": 17.3}, "r²SCAN with spin–orbit coupling against r²SCAN": {"on_each_member's_sign": {"agree": 3, "disagree": 0}, "on_each_pair's_order": {"agree": 3, "disagree": 0}, "mean_difference": -0.213, "mean_absolute_difference_as_percent_of_the_mean_size": 6.3, "mean_absolute_difference_in_changes_between_members_as_percent_of_their_mean_size": 2.9}}}, {"quantity": "the mean weak-field Hall coefficient at 295 K, for equal relaxation times, in 1e-10 m³/C", "methods_and_checks": ["Plane-wave PAW DFT, on perfect crystals at zero pressure, some of which may really be disordered, or stable only at another pressure or temperature. The main method is r²SCAN. Every method takes the main one's 0 K lattice. The transport is semiclassical, and the scattering isn't calculated: all states are assumed to have equal times. The mean is a third of the Hall tensor's trace, and is negative for electrons. Our Hall coefficients missed their lab check, which was fixed beforehand for equal paths. In 15 nonmagnetic compounds at room temperature, two of them silicides and none an aluminide, the main method's differed from the measured ones by a median 59%, with one sign wrong, and 5 of 14 elements' signs were wrong too. For equal times the compounds' differed by 57%, with no sign wrong. With the phonons' own scattering they differed by 39%, with no sign wrong, in the 14 that gave a value. Most of the measurements are of films or were read off figures, and three doubtful ones were left out. Other studies of three of our worst misses, which we looked for only afterwards, differ from those used by up to tenfold and lie nearer to ours, so these figures may overstate our errors up to twofold."], "members": [{"member": "NiSbSe (P2_13)", "note": "In HSE06 the program warned of a possible lower state, with a gap or unpaired spins, though true metals can get that warning too. None was searched for. The mean Hall coefficient's sign depends on the scattering: r²SCAN's for equal paths is the opposite of that for equal times, and so may be wrong. In r²SCAN its bands' parts of the mean Hall coefficient for equal paths nearly cancel, so unequal scattering could change even its sign.", "r²SCAN": -5.55, "PBEsol": -4.29, "LAK": -6.23, "HSE06": -5.96, "r²SCAN with spin–orbit coupling": -5.72}, {"member": "PdSbSe (P2_13)", "note": "In HSE06 the program warned of a possible lower state, with a gap or unpaired spins, though true metals can get that warning too. None was searched for. The mean Hall coefficient's sign depends on the scattering: r²SCAN's for equal paths is the opposite of that for equal times, and so may be wrong.", "r²SCAN": -8.24, "PBEsol": -6.06, "LAK": -9.91, "HSE06": -8.62, "r²SCAN with spin–orbit coupling": -8.53}, {"member": "PtSbSe (P2_13)", "note": "In HSE06 the program warned of a possible lower state, with a gap or unpaired spins, though true metals can get that warning too. None was searched for. The mean Hall coefficient's sign depends on the scattering: r²SCAN's for equal paths is the opposite of that for equal times, and so may be wrong. In r²SCAN its bands' parts of the mean Hall coefficient for equal paths nearly cancel, so unequal scattering could change even its sign.", "r²SCAN": -6.0, "PBEsol": -4.63, "LAK": -7.31, "HSE06": -6.45, "r²SCAN with spin–orbit coupling": -6.42}], "agreement": {"margin": 0.05, "all methods": {"on_each_member's_sign": {"agree": 3, "disagree": 0}, "on_each_pair's_order": {"agree": 3, "disagree": 0}}, "PBEsol against r²SCAN": {"on_each_member's_sign": {"agree": 3, "disagree": 0}, "on_each_pair's_order": {"agree": 3, "disagree": 0}, "mean_difference": 1.6, "mean_absolute_difference_as_percent_of_the_mean_size": 24.3, "mean_absolute_difference_in_changes_between_members_as_percent_of_their_mean_size": 34.2}, "LAK against r²SCAN": {"on_each_member's_sign": {"agree": 3, "disagree": 0}, "on_each_pair's_order": {"agree": 3, "disagree": 0}, "mean_difference": -1.22, "mean_absolute_difference_as_percent_of_the_mean_size": 18.5, "mean_absolute_difference_in_changes_between_members_as_percent_of_their_mean_size": 36.8}, "HSE06 against r²SCAN": {"on_each_member's_sign": {"agree": 3, "disagree": 0}, "on_each_pair's_order": {"agree": 3, "disagree": 0}, "mean_difference": -0.413, "mean_absolute_difference_as_percent_of_the_mean_size": 6.3, "mean_absolute_difference_in_changes_between_members_as_percent_of_their_mean_size": 2.6}, "r²SCAN with spin–orbit coupling against r²SCAN": {"on_each_member's_sign": {"agree": 3, "disagree": 0}, "on_each_pair's_order": {"agree": 3, "disagree": 0}, "mean_difference": -0.293, "mean_absolute_difference_as_percent_of_the_mean_size": 4.4, "mean_absolute_difference_in_changes_between_members_as_percent_of_their_mean_size": 9.3}}}, {"quantity": "the transverse magnetoresistance at 295 K, in 10 T and for a path of 10 nm, in %", "methods_and_checks": ["Plane-wave PAW DFT, on perfect crystals at zero pressure, some of which may really be disordered, or stable only at another pressure or temperature. The main method is r²SCAN. Every method takes the main one's 0 K lattice. The transport is semiclassical, and the scattering isn't calculated: all states are assumed to have equal paths. It's a mean over three axes at right angles, and has no lab check."], "members": [{"member": "NiSbSe (P2_13)", "note": "In HSE06 the program warned of a possible lower state, with a gap or unpaired spins, though true metals can get that warning too. None was searched for.", "r²SCAN": 1.1, "PBEsol": 1.2, "LAK": 1.1, "HSE06": 1.2, "r²SCAN with spin–orbit coupling": 1.8}, {"member": "PdSbSe (P2_13)", "note": "In HSE06 the program warned of a possible lower state, with a gap or unpaired spins, though true metals can get that warning too. None was searched for.", "r²SCAN": 1.8, "PBEsol": 1.8, "LAK": 1.7, "HSE06": 1.8, "r²SCAN with spin–orbit coupling": 2.0}, {"member": "PtSbSe (P2_13)", "note": "In HSE06 the program warned of a possible lower state, with a gap or unpaired spins, though true metals can get that warning too. None was searched for.", "r²SCAN": 1.5, "PBEsol": 1.5, "LAK": 1.6, "HSE06": 1.6, "r²SCAN with spin–orbit coupling": 2.0}], "agreement": {"margin": 0.01, "all methods": {"on_each_member's_sign": {"agree": 3, "disagree": 0}, "on_each_pair's_order": {"agree": 2, "disagree": 0, "too_close_to_tell": 1}}, "PBEsol against r²SCAN": {"on_each_member's_sign": {"agree": 3, "disagree": 0}, "on_each_pair's_order": {"agree": 3, "disagree": 0}, "mean_difference": 0.0333, "mean_absolute_difference_as_percent_of_the_mean_size": 2.3, "mean_absolute_difference_in_changes_between_members_as_percent_of_their_mean_size": 14.3}, "LAK against r²SCAN": {"on_each_member's_sign": {"agree": 3, "disagree": 0}, "on_each_pair's_order": {"agree": 3, "disagree": 0}, "mean_difference": 0.0, "mean_absolute_difference_as_percent_of_the_mean_size": 4.5, "mean_absolute_difference_in_changes_between_members_as_percent_of_their_mean_size": 28.6}, "HSE06 against r²SCAN": {"on_each_member's_sign": {"agree": 3, "disagree": 0}, "on_each_pair's_order": {"agree": 3, "disagree": 0}, "mean_difference": 0.0667, "mean_absolute_difference_as_percent_of_the_mean_size": 4.5, "mean_absolute_difference_in_changes_between_members_as_percent_of_their_mean_size": 14.3}, "r²SCAN with spin–orbit coupling against r²SCAN": {"on_each_member's_sign": {"agree": 3, "disagree": 0}, "on_each_pair's_order": {"agree": 2, "disagree": 0, "too_close_to_tell": 1}, "mean_difference": 0.467, "mean_absolute_difference_as_percent_of_the_mean_size": 31.8, "mean_absolute_difference_in_changes_between_members_as_percent_of_their_mean_size": 71.4}}}]}